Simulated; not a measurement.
{"formula": "DyWB4", "space_group": "Pbam", "property": "lattice thermal conductivity", "of": {"temperature_K": 300}, "method": {"name": "the phonons' Boltzmann equation with three-phonon, four-phonon and isotope scattering, and wave-like tunnelling between branches, on forces from r²SCAN", "program": "Our DFT code, phono3py 4.13 and FourPhonon 1.3, with our own scripts for the force constants", "known_error": "In our test of r²SCAN near 300 K on 44 crystals that are bonded in three dimensions, it lay typically 13% above single crystals' measured values and 50% above polycrystals', and one in ten was off by a factor of 2."}, "notes": ["The conductivity is a mean over directions, for the perfect lattice as it is at 0 K, whether or not that survives to this temperature.", "The force constants were fitted to the forces in 58 randomly displaced supercells, with Born charges found by perturbation theory in our DFT code with r²SCAN.", "The strongest bonds set the cubic forces' share, which says little of a loosely held atom.", "The carriers' medians are weighted by the heat that each mode carries, and that of the free path needn't be the product of the other two. These medians follow whichever modes still carry the heat, so more scattering can raise them.", "Branches are counted from the lowest at each wavevector.", "The phonons' mesh has 273 wavevectors, and a listed mode's share of the heat is that of all its equivalent wavevectors together. The modes nearest Γ also stand for the longer waves that the mesh misses, so their shares, and those of the lowest frequencies, depend on the mesh.", "Tunnelling between branches is in the conductivity, and is left out of the shares of the heat and of the medians.", "The grains' walls are taken to scatter every phonon. The values by axis within one grain include tunnelling.", "The crystal is taken as perfectly ordered, and any mixing of its elements on one kind of site, as in a solid solution, would usually lower the conductivity, and greatly if their masses differ widely.", "The 4f levels of Dy, which scatter phonons and hold heat in a real crystal, are left out.", "Wavevectors q are in the reciprocal axes of the conventional cell.", "Our tests of these vibrations against measurement had no crystal with a partly filled 4f shell in the core.", "The values leave out spin–orbit coupling.", "The remaining notes are on the crystal's structure and ground state.", "Dy is calculated as trivalent, with its 4f electrons held in the core, so their moment and levels are left out. Its PAW file is pslibrary's, regenerated with an added f projector that was set by agreement with VASP.", "In an intermetallic compound, boride, carbide or silicide of a transition metal, the gap in r²SCAN can be too wide as well as too narrow.", "The ground state's values with spin–orbit coupling are our DFT code's without it, plus the changes that VASP finds in r²SCAN, since our DFT code can't add it with our PAW files that hold 4f electrons in the core."], "structure": {"cell": {"a": 6.021, "b": 11.636, "c": 3.617}, "sites": [["Dy", "4g", 0.1273, 0.1494, 0], ["W", "4g", 0.1299, 0.416, 0], ["B", "4h", 0.0239, 0.6931, 0.5], ["B", "4h", 0.1137, 0.5473, 0.5], ["B", "4h", 0.1339, 0.9681, 0.5], ["B", "4h", 0.2136, 0.8138, 0.5]], "relaxed_in": "r²SCAN", "starting_structure": "a calculated one from the Materials Project"}, "values": {"conductivity_W_per_m_K": 38, "conductivity_by_axis_W_per_m_K": {"a": 37, "b": 33, "c": 45}, "isotopically_pure_conductivity_W_per_m_K": 41, "conductivity_in_100_nm_grains_W_per_m_K": 13, "conductivity_by_axis_within_one_100_nm_grain_W_per_m_K": {"a": 14, "b": 11, "c": 14}, "frequency_below_which_heat_is_carried_in_100_nm_grains_cm-1": {"50%": 107, "90%": 192}, "percent_of_heat_by_the_lowest_three_branches_in_100_nm_grains": 49, "lattice_thermal_diffusivity_mm2_per_s": 15, "isochoric_heat_capacity_MJ_per_m3_K": 2.58, "heat_carriers": {"median_free_path_nm": 250, "median_speed_km_per_s": 3.9, "median_lifetime_ps": 64, "percent_of_heat_capacity_that_carries_half_the_heat": 0.89}, "frequency_below_which_heat_is_carried_cm-1": {"50%": 86, "90%": 136}, "percent_of_heat_by_frequency_cm-1": {"0 to 60": 24, "60 to 80": 20, "80 to 100": 22, "100 to 120": 18, "120 to 140": 7, "140 to 160": 4, "160 to 180": 2, "over 180": 4}, "percent_of_heat_by_branch": {"1": 22, "2": 19, "3": 29, "4": 6, "5": 9, "6": 2, "7 to 72": 13}, "modes_that_carry_the_most_heat": [{"branch": 3, "at": "q = (0, 0, 1/13)", "equivalent_wavevectors": 2, "frequency_cm-1": 46, "speed_km_per_s": 6.4, "lifetime_ps": 360, "percent_of_heat": 6.8}, {"branch": 3, "at": "q = (0, 0, 2/13)", "equivalent_wavevectors": 2, "frequency_cm-1": 89, "speed_km_per_s": 5.7, "lifetime_ps": 240, "percent_of_heat": 3.0}, {"branch": 3, "at": "q = (0, 1/3, 0)", "equivalent_wavevectors": 2, "frequency_cm-1": 64, "speed_km_per_s": 6.1, "lifetime_ps": 89, "percent_of_heat": 2.5}, {"branch": 3, "at": "q = (1/7, 0, 1/13)", "equivalent_wavevectors": 4, "frequency_cm-1": 71, "speed_km_per_s": 6.0, "lifetime_ps": 74, "percent_of_heat": 2.5}, {"branch": 5, "at": "q = (1/7, 1/3, 1/13)", "equivalent_wavevectors": 8, "frequency_cm-1": 92, "speed_km_per_s": 4.5, "lifetime_ps": 64, "percent_of_heat": 2.5}, {"branch": 1, "at": "q = (1/7, 1/3, 1/13)", "equivalent_wavevectors": 8, "frequency_cm-1": 60, "speed_km_per_s": 3.9, "lifetime_ps": 86, "percent_of_heat": 2.4}, {"branch": 3, "at": "q = (0, 1/3, 1/13)", "equivalent_wavevectors": 4, "frequency_cm-1": 79, "speed_km_per_s": 5.6, "lifetime_ps": 69, "percent_of_heat": 2.3}, {"branch": 3, "at": "q = (1/7, 1/3, 0)", "equivalent_wavevectors": 4, "frequency_cm-1": 82, "speed_km_per_s": 4.9, "lifetime_ps": 76, "percent_of_heat": 2.0}], "heat_capacity_weighted_anharmonic_linewidth_percent_of_frequency": 0.34, "cubic_forces_at_classical_thermal_displacements_percent_of_harmonic": 11, "four_phonon_percent_of_heat_carrying_phonons_scattering": 2, "tunnelling_percent_of_conductivity": 1}, "ground_state": {"method": "r²SCAN", "program": "our DFT code", "energy_above_hull_meV_per_atom": 0, "magnetic_order_without_4f_moments": "none"}, "notes_on_the_results": {"notes": ["The conductivity would be 2% higher without four-phonon scattering, and unchanged in the relaxation-time approximation.", "Our own correction for the longest sound waves, which phono3py's mesh samples poorly, gives 15% of the conductivity.", "By the fitted force constants, the lowest optical mode at Γ is 98 cm⁻¹, moving the atoms mostly along a, with 50% of its kinetic energy on Dy and 45% on W; and the lowest mode of the waves that double the cell, at q = (0, 1/2, 0), is 63 cm⁻¹, moving the atoms mostly along c, with 46% of its kinetic energy on W and 45% on Dy. A mode can be low because its atoms are heavy, so these shares needn't show which atom is held most loosely.", "A separate calculation of its harmonic spectrum, by frozen waves, found no imaginary mode at its own wavevectors."]}, "run_times": {"this_property": ["Drawing of randomly displaced supercells: 3 s on 4 vCPUs (AMD EPYC).", "Our DFT code, r²SCAN single point, 62 runs: from 17 s (72 atoms, 28 k-points) to 1.9 min (120 atoms, 36 k-points) on 16 vCPUs, summing to 40 min.", "Our DFT code, r²SCAN DFPT permittivity and Born charges with their ground state (24 atoms, 162 k-points, 400-point k-mesh for the field's response in a reduced basis): 6.6 min on 16 vCPUs (AMD EPYC).", "Our DFT code, r²SCAN DFPT permittivity and Born charges with their ground state (24 atoms, 616 k-points, 9,504-point k-mesh for the field's response in a reduced basis): 13 min on 32 vCPUs (AMD EPYC).", "phono3py and FourPhonon, phonon Boltzmann transport with three-phonon scattering and randomly sampled four-phonon processes, after a fit of force constants to given forces (24 atoms, 273 three-phonon q-points): 4.0 min on 16 vCPUs (AMD EPYC).", "Together these used 20 vCPU-hours."]}}